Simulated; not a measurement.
{"material": "HfO2 with Sc on 6.25% of the cation sites and compensating vacancies on 1.56% of the O sites, as a (001) film at -2% biaxial strain", "series": ["Fluorite oxides with 2 Sc on cation sites and 1 anion vacancy, in a cell of 32 formula units, as a (001) film at -2% strain: the host changes", "HfO2 with 2 X on cation sites and 1 anion vacancy, in a cell of 32 formula units, as a (001) film at -2% strain: the element X changes", "HfO2 with 2 Sc on cation sites and 1 anion vacancy, in a cell of 32 formula units, as a (001) film: the strain changes", "HfO2 with 2n Sc on cation sites and n anion vacancies, in a cell of 32 formula units, as a (001) film at -2% strain: the number n changes"], "method": "Plane-wave PAW DFT in our DFT code, with static nuclei, in a neutral periodic cell of 32 formula units, Hf30Sc2O63. Structures were searched with the learned potential PET-MAD, which also proposed the steps, and relaxed on r²SCAN+rVV10's forces at the k-point (¼, ¼, ¼). Values in r²SCAN, PBEsol and LDA are each relaxed again in that functional, on its own lattice, and HSE06's are single points on the r²SCAN+rVV10 structures. Energies, gaps and charges are taken on four k-points that include Γ, after a search for lower electronic states, which also tries spin in the main method, and in the others if the gap is narrow. A gap is between the last filled and the first empty level there, a defect's included. The smooth cutoff is centred at 570 eV, or 510 eV in HSE06. The film is a bulk cell with no surfaces, whose plane is held at this strain from the same composition's stress-free polar phase (positive is tensile). It can stretch and shear out of that plane. The polar phase's long axis is a, its polar and spacer layers alternate along b, and its polar axis is c. Space groups are those of the pure oxides. The starting state was tested for a plateau by relaxing its atoms further, towards 0.001 eV/Å, and then its cell if they moved, and any fall of over 0.5 meV per formula unit was kept. The reversed states and any minimum on a route weren't tested so. The cations are in one fixed quasi-random arrangement. Coordinations are Hoppe's effective ones, with their weighted bond lengths. The dopants' and vacancies' sites aren't searched again in the reversed state, so it can differ in energy. Uniform reversal is a climbing elastic band on which the rows of anions along c are held in step, as is the ions' net shift along a and b. The atoms are otherwise free. A barrier is its top over the starting state. That top wasn't tested for a second unstable direction, so a lower way may lie beside it. The polarisation is half the charge that a reversal moves along c, by Berry phases. Those phases, and the images' and the reversed state's energies, are at (¼, ¼, ¼). The steepest slope is the field along c at which the band's own path would run downhill throughout. Nothing is relaxed in a field, so it only estimates the intrinsic coercive field. Real films switch by nuclei and moving walls, at lower fields. The free path holds no atoms, and its barrier depends on the cell's size. It was searched with PET-MAD, on which its way between the saddles rests. The other methods have only the saddle that is highest in the main one.", "known_errors": ["The checks against measurements give mean differences, for r²SCAN+rVV10 unless another method is named. Our marks were set beforehand. A value's is in brackets, and changes between compositions or stresses have to be within 50% of their size, with 80% going the right way.", "The polarisation by the tetragonal route, against spontaneous ones inferred from Y-doped HfO2 films: 12% off on 3 values (mark 20%). This met our marks.", "That polarisation, against √3 times the remanent one of (111) HfO2 films with Ce, Y or Zr: 2.1 times as large on 5 values (mark 20%); the changes are 46% off; 2 of 2 go the right way. This missed our marks. A remanent value counts only the part of a film that is polar and switches.", "The steepest slope of a uniform reversal's energy against its polarisation, on the route where it's least, against the coercive fields along c of (111) HfO2 films with Ce, Y or Zr: 7.7 times as large on 5 values (mark 50%). This missed our marks. Films switch by nuclei and moving walls.", "Barriers have no measured values. Other dopants weren't checked, nor the effects of vacancies or strain.", "VASP's r²SCAN+rVV10 differs by 4% on 22 barriers (of 74 meV per formula unit on average).", "In undoped crystals, on 24 barriers (of 106 meV per formula unit on average), the differences from the RPA are 5% for r²SCAN+rVV10, 7% for r²SCAN, 5% for PBEsol, 9% for LDA and 12% for HSE06.", "The free path is searched twice, the second time harder, and the lower sound one is kept. ", "Our DFT code warns that the Berry phases' mesh is coarse, but 2×2×4 k-points changed 15 polarisations by 0.3% at most.", "Another quasi-random arrangement of the dopants changed 48 uniform barriers by 11% on average, and 37 meV per formula unit at most."], "doubts": ["Some of these results are doubtful; see the notes after them."], "starting_state": {"r²SCAN+rVV10": {"a_b_c_A": [5.12, 4.918, 5.122], "angles_deg": [89.8, 89.8, 90.0], "volume_per_cation_site_A3": 32.25, "by_element": {"Sc": {"coordination": 6.3, "bond_A": 2.117, "bader_charge_e": 2.11}, "Hf": {"coordination": 6.7, "bond_A": 2.112, "bader_charge_e": 2.72}, "O": {"coordination": 3.4, "bond_A": 2.111, "bader_charge_e": -1.36}}, "mean_anion_shifts_from_fluorite_A": {"tetragonal_along_a": 0.327, "polar_along_c": 0.285, "antipolar_along_c": 0.286}, "mean_stress_in_the_plane_GPa": -10.2}, "gap_eV": {"r²SCAN+rVV10": 3.86, "HSE06": 5.02}}, "uniform_reversal": {"by the tetragonal structure": {"motion": "The threefold oxygens go back through their fluorite sites, and the same layers end polar.", "barrier_meV_per_formula_unit": {"r²SCAN+rVV10": 67.3, "r²SCAN": 68.4, "PBEsol": 62.0, "LDA": 57.7, "HSE06": 60.6}, "polarisation_uC_per_cm2": {"r²SCAN+rVV10": 56.1, "r²SCAN": 54.7, "PBEsol": 56.3, "LDA": 57.9}, "steepest_slope_as_a_field_there_and_back_MV_per_cm": {"r²SCAN+rVV10": [16.2, 15.5], "r²SCAN": [16.3, 15.5], "PBEsol": [14.9, 14.3], "LDA": [14.7, 14.3]}, "reversed_state's_energy_meV_per_formula_unit": {"r²SCAN+rVV10": 6.4, "r²SCAN": 6.5, "PBEsol": 5.9, "LDA": 5.9}, "r²SCAN+rVV10": {"tetragonal_minimum": "yes", "anions'_mean_travel_against_the_cations_A": 0.568, "effective_charge_of_an_anion_over_that_travel_e": -2.02, "images": {"charge_switched_uC_per_cm2": [0.0, 6.7, 13.7, 21.8, 32.0, 41.7, 54.8, 69.0, 80.2, 90.0, 98.1, 105.3, 112.1], "energy_meV_per_formula_unit": [0.0, 9.2, 30.9, 53.9, 64.4, 58.8, 51.5, 60.0, 67.2, 58.4, 37.4, 15.9, 6.4], "largest_force_left_eV_per_A": 0.03}}, "top": {"r²SCAN+rVV10": {"a_b_c_A": [5.12, 4.918, 5.111], "angles_deg": [90.2, 90.2, 90.0], "volume_per_cation_site_A3": 32.17, "by_element": {"Sc": {"coordination": 6.3, "bond_A": 2.118, "bader_charge_e": 2.12}, "Hf": {"coordination": 6.6, "bond_A": 2.115, "bader_charge_e": 2.73}, "O": {"coordination": 3.3, "bond_A": 2.115, "bader_charge_e": -1.37}}, "mean_anion_shifts_from_fluorite_A": {"tetragonal_along_a": 0.255, "polar_along_c": -0.111, "antipolar_along_c": -0.084}, "mean_stress_in_the_plane_GPa": -10.2}, "gap_eV": {"r²SCAN+rVV10": 4.54, "HSE06": 5.7}}}, "with the layers changing roles": {"motion": "The spacer layers turn polar as the polar ones turn into spacers. Halfway is the Pbcn structure, or the tetragonal one where the antipolar shift vanishes.", "barrier_meV_per_formula_unit": {"r²SCAN+rVV10": 73.1, "r²SCAN": 73.5, "PBEsol": 67.2, "LDA": 63.7, "HSE06": 66.5}, "polarisation_uC_per_cm2": {"r²SCAN+rVV10": 55.9, "r²SCAN": 54.4, "PBEsol": 55.9, "LDA": 57.6}, "steepest_slope_as_a_field_there_and_back_MV_per_cm": {"r²SCAN+rVV10": [16.1, 15.3], "r²SCAN": [16.2, 15.2], "PBEsol": [15.0, 14.0], "LDA": [14.7, 13.6]}, "reversed_state's_energy_meV_per_formula_unit": {"r²SCAN+rVV10": 17.3, "r²SCAN": 17.2, "PBEsol": 17.7, "LDA": 18.6}, "antipolar_shift_near_halfway_A": {"r²SCAN+rVV10": 0.0, "r²SCAN": 0.0, "PBEsol": 0.0, "LDA": 0.0}, "r²SCAN+rVV10": {"anions'_mean_travel_against_the_cations_A": 0.566, "effective_charge_of_an_anion_over_that_travel_e": -2.02, "images": {"charge_switched_uC_per_cm2": [0.0, 9.1, 19.6, 33.1, 40.1, 47.6, 55.7, 63.2, 72.2, 82.2, 93.6, 103.1, 111.8], "energy_meV_per_formula_unit": [0.0, 15.6, 48.1, 65.0, 61.9, 56.2, 53.5, 56.8, 66.5, 73.1, 59.3, 31.2, 17.3], "largest_force_left_eV_per_A": 0.03}}, "top": {"r²SCAN+rVV10": {"a_b_c_A": [5.12, 4.918, 5.113], "angles_deg": [90.5, 90.6, 90.0], "volume_per_cation_site_A3": 32.18, "by_element": {"Sc": {"coordination": 6.2, "bond_A": 2.115, "bader_charge_e": 2.11}, "Hf": {"coordination": 6.6, "bond_A": 2.113, "bader_charge_e": 2.73}, "O": {"coordination": 3.3, "bond_A": 2.113, "bader_charge_e": -1.37}}, "mean_anion_shifts_from_fluorite_A": {"tetragonal_along_a": 0.26, "polar_along_c": -0.12, "antipolar_along_c": 0.098}, "mean_stress_in_the_plane_GPa": -10.6}, "gap_eV": {"r²SCAN+rVV10": 4.51, "HSE06": 5.66}}}, "across the cation planes": {"motion": "The threefold oxygens go on through a plane of cations, by the Pbcm structure. That moves charge the opposite way to the other two routes.", "barrier_meV_per_formula_unit": {"r²SCAN+rVV10": 146.1, "r²SCAN": 155.9, "PBEsol": 142.6, "LDA": 141.3, "HSE06": 164.1}, "polarisation_uC_per_cm2": {"r²SCAN+rVV10": 66.6, "r²SCAN": 67.4, "PBEsol": 66.5, "LDA": 67.0}, "steepest_slope_as_a_field_there_and_back_MV_per_cm": {"r²SCAN+rVV10": [21.3, 22.0], "r²SCAN": [21.5, 22.9], "PBEsol": [21.1, 22.5], "LDA": [22.5, 23.7]}, "reversed_state's_energy_meV_per_formula_unit": {"r²SCAN+rVV10": 1.7, "r²SCAN": 1.7, "PBEsol": 1.7, "LDA": 1.6}, "r²SCAN+rVV10": {"anions'_mean_travel_against_the_cations_A": 0.69, "effective_charge_of_an_anion_over_that_travel_e": -1.97, "images": {"charge_switched_uC_per_cm2": [0.0, 8.4, 21.1, 36.8, 55.3, 65.8, 82.1, 97.6, 112.0, 124.5, 133.3], "energy_meV_per_formula_unit": [0.0, 12.7, 61.2, 120.4, 145.8, 136.8, 141.3, 119.9, 63.2, 15.2, 1.7], "largest_force_left_eV_per_A": 0.06}}, "top": {"r²SCAN+rVV10": {"a_b_c_A": [5.12, 4.918, 5.092], "angles_deg": [89.6, 89.8, 90.0], "volume_per_cation_site_A3": 32.05, "by_element": {"Sc": {"coordination": 5.5, "bond_A": 2.091, "bader_charge_e": 2.1}, "Hf": {"coordination": 6.4, "bond_A": 2.11, "bader_charge_e": 2.71}, "O": {"coordination": 3.2, "bond_A": 2.101, "bader_charge_e": -1.36}}, "mean_anion_shifts_from_fluorite_A": {"tetragonal_along_a": 0.377, "polar_along_c": 0.572, "antipolar_along_c": 0.58}, "mean_stress_in_the_plane_GPa": -5.6}, "gap_eV": {"r²SCAN+rVV10": 3.55, "HSE06": 4.72}}}}, "easiest_uniform_route": {"r²SCAN+rVV10": "by the tetragonal structure", "r²SCAN": "by the tetragonal structure", "PBEsol": "by the tetragonal structure", "LDA": "by the tetragonal structure", "HSE06": "by the tetragonal structure"}, "lowest_free_path_found": {"search": "PET-MAD relaxed 14 paths, towards 3 reversed states. The one that was kept, by its r²SCAN+rVV10 top, began as the route across the cation planes, taken by single rows of oxygen. It has 6 high summits in PET-MAD, of which r²SCAN+rVV10 refined 1.", "barrier_meV_per_formula_unit": {"r²SCAN+rVV10": 29.7, "r²SCAN": 28.8, "PBEsol": 27.3, "LDA": 30.6, "HSE06": 30.8}, "PET-MAD": {"deepest_well_on_the_way_under_both_polar_states_meV_per_formula_unit": 52}, "r²SCAN+rVV10": {"barrier_eV_per_cell": 0.95, "barrier_over_the_lowest_uniform_one": 0.44, "rows_of_oxygen_at_the_top": {"under a fifth of the way": 0, "on their way": 3, "over four fifths of the way": 5}}, "top": {"r²SCAN+rVV10": {"a_b_c_A": [5.12, 4.918, 5.147], "angles_deg": [92.5, 90.1, 90.0], "volume_per_cation_site_A3": 32.37, "by_element": {"Sc": {"coordination": 6.3, "bond_A": 2.118, "bader_charge_e": 2.11}, "Hf": {"coordination": 6.6, "bond_A": 2.108, "bader_charge_e": 2.72}, "O": {"coordination": 3.4, "bond_A": 2.105, "bader_charge_e": -1.36}}, "mean_anion_shifts_from_fluorite_A": {"tetragonal_along_a": 0.298, "polar_along_c": 0.866, "antipolar_along_c": 0.861}, "mean_stress_in_the_plane_GPa": -9.5}, "gap_eV": {"r²SCAN+rVV10": 4.02, "HSE06": 5.21}}}, "changes": {"from": "HfO2 with Sc on 6.25% of the cation sites and compensating vacancies on 1.56% of the O sites, as a (001) film at 0% biaxial strain", "the barrier to uniform reversal by the tetragonal structure, in meV per formula unit": {"r²SCAN+rVV10": -3.1, "r²SCAN": -2.4, "PBEsol": -4.4, "LDA": -6.7, "HSE06": -5.9, "methods_agree_on_the_sign": "yes"}, "the barrier to uniform reversal with the layers changing roles, in meV per formula unit": {"r²SCAN+rVV10": 2.9, "LDA": -2.4, "HSE06": 1.6, "methods_agree_on_the_sign": "no among these, but there is no value in r²SCAN and PBEsol", "note": "The other case's record lists a doubt on this."}, "the barrier to uniform reversal across the cation planes, in meV per formula unit": {"r²SCAN+rVV10": -22.3, "r²SCAN": -23.6, "PBEsol": -25.2, "LDA": -23.5, "HSE06": -30.8, "methods_agree_on_the_sign": "yes"}, "the barrier on the lowest free path found, in meV per formula unit": {"r²SCAN+rVV10": -3.5, "r²SCAN": -3.8, "PBEsol": -2.9, "LDA": -2.1, "HSE06": -3.6, "methods_agree_on_the_sign": "yes", "note": "The other case's record lists a doubt on this."}, "the polarisation that reverses by the tetragonal structure, in μC/cm²": {"r²SCAN+rVV10": 5.8, "r²SCAN": 6.0, "PBEsol": 5.5, "LDA": 4.9, "methods_agree_on_the_sign": "yes"}, "the polarisation that reverses across the cation planes, in μC/cm²": {"r²SCAN+rVV10": -0.9, "r²SCAN": -1.2, "PBEsol": -0.7, "LDA": 0.0, "methods_agree_on_the_sign": "too close to tell"}}, "r²SCAN+rVV10_structure_at_the_top_by_the_tetragonal_structure": {"cell_A": [[10.239, 0.0, 0.0], [0.0, 9.837, 0.0], [-0.042, -0.043, 10.222]], "fractional_positions": {"Sc": "0.9884 0.0062 0.0309; 0.2479 0.5142 0.2868", "Hf": "0.9947 0.0052 0.5264; 0.0117 0.2500 0.2729; 0.0033 0.2479 0.7776; 0.9954 0.5050 0.0305; 0.9948 0.5015 0.5223; 0.0089 0.7536 0.2703; 0.0078 0.7476 0.7801; 0.2555 0.0047 0.2749; 0.2539 0.9960 0.7708; 0.2338 0.2329 0.0111; 0.2392 0.2483 0.5266; 0.2570 0.5048 0.7789; 0.2436 0.7452 0.0283; 0.2398 0.7435 0.5273; 0.4934 0.0048 0.0245; 0.4924 0.0030 0.5268; 0.5108 0.2428 0.2829; 0.5006 0.2501 0.7770; 0.5100 0.5109 0.0139; 0.4925 0.5028 0.5200; 0.5049 0.7445 0.2724; 0.5056 0.7520 0.7702; 0.7614 0.0055 0.2800; 0.7597 0.0044 0.7764; 0.7389 0.2462 0.0290; 0.7418 0.2451 0.5309; 0.7575 0.5050 0.2773; 0.7610 0.5083 0.7754; 0.7471 0.7554 0.0254; 0.7453 0.7472 0.5247", "O": "0.1402 0.1184 0.1487; 0.1074 0.1194 0.3961; 0.1429 0.1145 0.6460; 0.1061 0.1135 0.8977; 0.1160 0.3690 0.1313; 0.1537 0.3696 0.3898; 0.0868 0.3585 0.6296; 0.1556 0.3581 0.8736; 0.1420 0.6214 0.1495; 0.1044 0.6245 0.4002; 0.1447 0.6123 0.6491; 0.1094 0.6115 0.8992; 0.0971 0.8662 0.1299; 0.1622 0.8671 0.3838; 0.0924 0.8625 0.6331; 0.1645 0.8521 0.8759; 0.3877 0.1541 0.1415; 0.3578 0.1366 0.3984; 0.3923 0.1309 0.6486; 0.3541 0.1248 0.8925; 0.4055 0.3922 0.3666; 0.3426 0.3830 0.6383; 0.3960 0.3751 0.9103; 0.3926 0.6079 0.1490; 0.3587 0.6409 0.4026; 0.3942 0.6282 0.6506; 0.3631 0.6310 0.8992; 0.3456 0.8872 0.1318; 0.4147 0.8949 0.3736; 0.3464 0.8819 0.6302; 0.4094 0.8864 0.8805; 0.6398 0.1140 0.1522; 0.6110 0.1128 0.4040; 0.6408 0.1190 0.6548; 0.6020 0.1278 0.9034; 0.5786 0.3622 0.1328; 0.6592 0.3604 0.3825; 0.5868 0.3610 0.6305; 0.6518 0.3763 0.8865; 0.6488 0.6168 0.1418; 0.6055 0.6125 0.3922; 0.6445 0.6148 0.6420; 0.6130 0.6279 0.8905; 0.5888 0.8587 0.1271; 0.6615 0.8569 0.3761; 0.5951 0.8641 0.6307; 0.6561 0.8746 0.8863; 0.8880 0.1405 0.1504; 0.8594 0.1380 0.4005; 0.8926 0.1349 0.6471; 0.8515 0.1415 0.8959; 0.8433 0.3906 0.1286; 0.9086 0.3914 0.3751; 0.8396 0.3899 0.6305; 0.9090 0.3928 0.8807; 0.8950 0.6352 0.1489; 0.8559 0.6351 0.3978; 0.8958 0.6352 0.6482; 0.8604 0.6371 0.8998; 0.8443 0.8885 0.1364; 0.9117 0.8913 0.3806; 0.8417 0.8917 0.6272; 0.9086 0.8906 0.8792"}}, "notes_on_the_results": {"doubts": ["In PET-MAD the free path passes through a structure 52 meV per formula unit below both polar states. The barrier that is given counts from the start, and the climb out of that structure is larger."]}, "run_times": ["tighter r²SCAN+rVV10 relaxations of the phases in our DFT code, 7 runs (95 atoms): 58 to 164 s each on 8 vCPUs (AMD EPYC 9755, Intel Xeon).", "one route's r²SCAN+rVV10 relaxations and elastic bands in our DFT code, with starts and steps from PET-MAD, 3 runs (95 atoms): 830 to 1,074 s each on 8 vCPUs (AMD EPYC 9755).", "a search for paths with PET-MAD, and its r²SCAN+rVV10 saddles in our DFT code, 2 runs (95 atoms): 1,086 to 1,919 s each on 16 vCPUs (AMD EPYC 9755).", "r²SCAN+rVV10 single points in our DFT code, with a search for lower electronic states and Bader charges (95 atoms): 2,471 s on 8 vCPUs (AMD EPYC 9755).", "the phases, bands and saddle relaxed again in r²SCAN, in our DFT code, with steps from PET-MAD (95 atoms): 2,088 s on 8 vCPUs (AMD EPYC 9755).", "tighter r²SCAN relaxations of the phases in our DFT code (95 atoms): 398 s on 8 vCPUs (AMD EPYC 9755).", "r²SCAN single points in our DFT code, with a search for lower electronic states (95 atoms): 1,118 s on 8 vCPUs (AMD EPYC 9755).", "the phases, bands and saddle relaxed again in PBEsol, in our DFT code, with steps from PET-MAD (95 atoms): 1,314 s on 8 vCPUs (AMD EPYC 9755).", "tighter PBEsol relaxations of the phases in our DFT code (95 atoms): 330 s on 8 vCPUs (AMD EPYC 9755).", "PBEsol single points in our DFT code, with a search for lower electronic states (95 atoms): 234 s on 8 vCPUs (AMD EPYC 9755).", "the phases, bands and saddle relaxed again in LDA, in our DFT code, with steps from PET-MAD (95 atoms): 2,020 s on 8 vCPUs (AMD EPYC 9755).", "tighter LDA relaxations of the phases in our DFT code (95 atoms): 219 s on 8 vCPUs (AMD EPYC 9755).", "LDA single points in our DFT code, with a search for lower electronic states (95 atoms): 199 s on 8 vCPUs (AMD EPYC 9755).", "HSE06 single points in our DFT code, with a search for lower electronic states (95 atoms): 88 s on one H100.", "r²SCAN+rVV10 single points in our DFT code, with a search for lower electronic states and Berry phases (95 atoms): 3,039 s on 8 vCPUs (AMD EPYC 9755).", "r²SCAN single points in our DFT code, with a search for lower electronic states and Berry phases (95 atoms): 2,828 s on 8 vCPUs (AMD EPYC 9755).", "PBEsol single points in our DFT code, with a search for lower electronic states and Berry phases (95 atoms): 766 s on 8 vCPUs (AMD EPYC 9755).", "LDA single points in our DFT code, with a search for lower electronic states and Berry phases (95 atoms): 735 s on 8 vCPUs (AMD EPYC 9755)."]}